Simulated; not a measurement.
{"formula": "La2Si2O7", "space_group": "C2/m", "property": "dielectric response", "method": {"name": "r²SCAN perturbation theory, at 0 K", "program": "dft", "known_error": "In our tests against measurements, in r²SCAN, electronic permittivities of main-group and closed-shell compounds were typically 4% too high (65 crystals), and static ones under 20 were 4% off (85, mostly measured at room temperature)."}, "notes": ["The indices and the reflectance, at normal incidence, hold well below the gap and above the vibrations, and the polarisability is by Clausius and Mossotti's relation. A single permittivity is a mean over directions, and the single index and the reflectance follow from the mean electronic permittivity. The principal indices are listed lowest first, and the birefringence is their spread.", "Tensors have x along a and y in the plane of a and b, and a Born tensor is that of the atom at its site's listed position, with a row for each direction of the field. An element's sites are numbered in the structure's order.", "The listed frequencies are harmonic, at Γ and transverse, with each degenerate set given once. Stability away from Γ wasn't calculated.", "The remaining notes are on the crystal's structure and ground state.", "The gap in r²SCAN is typically 20 to 30% too narrow, by our tests."], "caution": "The crystal's structure or ground state is in some doubt; see the notes after the results.", "values": {"static_permittivity": 10.6, "electronic_permittivity": 3.17, "ionic_permittivity": 7.43, "refractive_index": 1.78, "principal_refractive_indices": [1.73, 1.802, 1.812], "birefringence": 0.082, "reflectance_below_the_gap": 0.079, "electronic_polarisability_Å3_per_formula_unit": 16.2, "static_permittivity_tensor": [[11.4, 0, -0.45], [0, 10.5, 0], [-0.45, 0, 9.9]], "electronic_permittivity_tensor": [[3.27, 0, 0.07], [0, 3.25, 0], [0.07, 0, 3.01]], "born_charges_e": [{"site": "La", "mean": 4.02, "tensor": [[4.39, 0, 0.22], [0, 4.25, 0], [0.22, 0, 3.42]]}, {"site": "Si", "mean": 3.5, "tensor": [[3.47, 0, 0.02], [0, 3.37, 0], [-0.05, 0, 3.66]]}, {"site": "O1", "mean": -2.05, "tensor": [[-3.42, 0, 0.55], [0, -1.28, 0], [0.53, 0, -1.44]]}, {"site": "O2", "mean": -2.17, "tensor": [[-1.65, 0, -0.76], [0, -2.27, 0], [-0.75, 0, -2.58]]}, {"site": "O3", "mean": -2.16, "tensor": [[-2.25, 0.1, 0.12], [0.19, -2.35, 0.83], [0.16, 0.78, -1.89]]}], "infrared_active_frequencies_cm-1": [123, 138, 171, 188, 211, 248, 364, 454, 472, 479, 522, 829, 872, 889, 1022], "permittivity_that_each_adds": [0.54, 0.3, 1.94, 0.1, 1.57, 1.38, 0.01, 0.39, 0.29, 0.04, 0.08, 0.12, 0.28, 0.3, 0.09], "other_optical_frequencies_cm-1": [45, 131, 164, 192, 220, 267, 327, 355, 362, 460, 494, 634, 887, 888, 925], "highest_polar_longitudinal_frequency_cm-1": 1080}, "measured": ["Measured on La2Si2O7 (phase not stated): refractive index 1.762 (at 589 nm, greatest principal value).", "Measured on La2Si2O7 (phase not stated): refractive index 1.752 (at 589 nm, least principal value)."], "structure": {"cell": {"a": 7.269, "b": 9.497, "c": 4.771, "beta": 100.81}, "sites": [["La", "4g", 0, 0.3029, 0], ["Si", "4i", 0.2116, 0, 0.4194], ["O", "2c", 0, 0, 0.5], ["O", "4i", 0.3647, 0, 0.7146], ["O", "8j", 0.2344, 0.1415, 0.2347]], "relaxed_in": "r²SCAN", "starting_structure": "a calculated one from the Alexandria database"}, "ground_state": {"method": "r²SCAN", "program": "dft", "energy_above_hull_meV_per_atom": 62, "magnetic_order": "none"}, "notes_on_the_results": {"notes": ["Of the 7.43 that the ions add to the mean permittivity, 1.94 comes from the vibration at 171 cm⁻¹ (kinetic energy 50% O, 36% La and 15% Si), 1.57 from that at 211 cm⁻¹ (52% O, 31% La and 17% Si) and 1.38 from that at 248 cm⁻¹ (69% O and 22% La). The lowest vibration that adds 0.1 or more is at 123 cm⁻¹ (81% O and 13% La), and adds 0.54. The polar vibrations' mean frequency, weighted by what each adds and taken over inverse squares, is 202 cm⁻¹.", "The lowest optical vibration's kinetic energy is 91% La, and the highest one's 88% O and 12% Si.", "The structure's symmetry forbids piezoelectricity.", "The remaining notes are on the crystal's structure and ground state.", "The crystal lies 62 meV per atom above another structure of this formula, in space group P4_1."]}, "run_times": {"this_property": ["r²SCAN DFPT Γ-point phonons, permittivity and Born charges with their ground state (11 atoms, 75 k-points, further k-points of its own for the field's response): 17 s on 16 vCPUs (AMD EPYC)."]}}